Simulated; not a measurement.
{"formula": "Sr2MnMoO6", "space_group": "P2_1/c", "property": "lattice thermal conductivity", "of": {"temperature_K": 300}, "method": {"name": "the phonons' Boltzmann equation with three-phonon, four-phonon and isotope scattering but none by spins, and wave-like tunnelling between branches, on forces from r²SCAN+U", "program": "The DFT code, phono3py 4.13 and FourPhonon 1.3, with our own scripts for the force constants", "known_error": "In our test of r²SCAN near 300 K on 44 crystals that are bonded in three dimensions, it lay typically 13% above single crystals' measured values and 50% above polycrystals', and one in ten was off by a factor of 2. None of those was a metal or a magnet, or held hydrogen."}, "notes": ["The conductivity is a mean over directions, for the perfect lattice as it is at 0 K, whether or not that survives to this temperature.", "The force constants were fitted to the forces in 36 randomly displaced supercells, with Born charges found by perturbation theory with PBEsol+U, on the crystal as relaxed in that, with a U of 3.9 eV on Mn and 4.38 eV on Mo.", "The forces are those of the antiferromagnetic state that was calculated, at 0 K. Heat that the spins carry is left out, and so is their scattering of phonons. That scattering would lower the lattice's part, above all where the spins are disordered. In our test at 300 K, MnF₂, MnO and MnTe, and NiO and Fe₂O₃ with a U, came out at 0.7 to 1.4 times their measured conductivities, but Cr₂O₃ at 3.4 times.", "The strongest bonds set the cubic forces' share, which says little of a loosely held atom.", "The carriers' medians are weighted by the heat that each mode carries, and that of the free path needn't be the product of the other two. These medians follow whichever modes still carry the heat, so more scattering can raise them.", "Branches are counted from the lowest at each wavevector.", "The phonons' mesh has 405 wavevectors, and a listed mode's share of the heat is that of all its equivalent wavevectors together. The modes nearest Γ also stand for the longer waves that the mesh misses, so their shares, and those of the lowest frequencies, depend on the mesh.", "Tunnelling between branches is in the conductivity, and is left out of the shares of the heat and of the medians.", "The grains' walls are taken to scatter every phonon. The values by axis within one grain have the bulk crystal's tunnelling.", "An element's sites are numbered in the order in which the structure lists them.", "The heat capacity and the diffusivity too are the vibrations' alone.", "Wavevectors q are in the reciprocal axes of the conventional cell.", "The remaining notes are on the crystal's structure and ground state.", "In our tests on oxides of divalent Mn or Ni, the gap in r²SCAN with a U was mostly too narrow, by up to 1.8 eV.", "r²SCAN+U can choose the wrong magnetic order, or give one to a crystal that really has none."], "structure": {"cell": {"a": 5.662, "b": 5.676, "c": 9.788, "beta": 125.23}, "sites": [["Sr", "4e", 0.2543, 0.0281, 0.7495], ["Mn", "2a", 0, 0, 0], ["Mo", "2d", 0.5, 0, 0.5], ["O", "4e", 0.2011, 0.0128, 0.2642], ["O", "4e", 0.2655, 0.7047, 0.0321], ["O", "4e", 0.3317, 0.2317, 0.034]], "relaxed_in": "r²SCAN+U (U = 1.7 eV on Mn and 2.7 eV on Mo)", "starting_structure": "a measured one from the Crystallography Open Database"}, "values": {"conductivity_W_per_m_K": 2.5, "conductivity_by_axis_W_per_m_K": {"a": 2.5, "b": 2.4, "c": 2.6}, "isotopically_pure_conductivity_W_per_m_K": 2.5, "conductivity_in_100_nm_grains_W_per_m_K": 2.0, "conductivity_by_axis_within_one_100_nm_grain_W_per_m_K": {"a": 1.9, "b": 1.9, "c": 2.1}, "frequency_below_which_heat_is_carried_in_100_nm_grains_cm-1": {"50%": 66, "90%": 252}, "percent_of_heat_by_the_lowest_three_branches_in_100_nm_grains": 59, "lattice_thermal_diffusivity_mm2_per_s": 0.95, "isochoric_heat_capacity_MJ_per_m3_K": 2.63, "heat_carriers": {"median_free_path_nm": 24, "median_speed_km_per_s": 3.0, "median_lifetime_ps": 6.5, "percent_of_heat_capacity_that_carries_half_the_heat": 0.35}, "frequency_below_which_heat_is_carried_cm-1": {"50%": 55, "90%": 208}, "percent_of_heat_by_frequency_cm-1": {"0 to 50": 40, "50 to 100": 36, "100 to 150": 7, "150 to 200": 6, "200 to 250": 3, "250 to 300": 1, "300 to 350": 1, "350 to 400": 2, "over 400": 3}, "percent_of_heat_by_branch": {"1": 18, "2": 24, "3": 26, "4": 2, "5": 2, "6": 1, "7 to 60": 25}, "modes_that_carry_the_most_heat": [{"branch": 3, "at": "q = (1/9, 0, −1/5)", "equivalent_wavevectors": 2, "frequency_cm-1": 49, "speed_km_per_s": 6.4, "lifetime_ps": 19, "percent_of_heat": 5.8}, {"branch": 3, "at": "q = (1/9, 0, 0)", "equivalent_wavevectors": 2, "frequency_cm-1": 51, "speed_km_per_s": 6.1, "lifetime_ps": 17, "percent_of_heat": 4.9}, {"branch": 2, "at": "q = (0, 1/9, 0)", "equivalent_wavevectors": 2, "frequency_cm-1": 25, "speed_km_per_s": 3.7, "lifetime_ps": 42, "percent_of_heat": 3.7}, {"branch": 3, "at": "q = (0, 1/9, 0)", "equivalent_wavevectors": 2, "frequency_cm-1": 39, "speed_km_per_s": 5.7, "lifetime_ps": 16, "percent_of_heat": 3.5}, {"branch": 3, "at": "q = (0, 1/9, 1/5)", "equivalent_wavevectors": 4, "frequency_cm-1": 66, "speed_km_per_s": 5.6, "lifetime_ps": 7.8, "percent_of_heat": 3.0}, {"branch": 3, "at": "q = (1/9, 1/9, −1/5)", "equivalent_wavevectors": 4, "frequency_cm-1": 61, "speed_km_per_s": 5.7, "lifetime_ps": 7.0, "percent_of_heat": 2.8}, {"branch": 3, "at": "q = (1/9, 1/9, 0)", "equivalent_wavevectors": 4, "frequency_cm-1": 63, "speed_km_per_s": 5.5, "lifetime_ps": 6.5, "percent_of_heat": 2.5}, {"branch": 3, "at": "q = (0, 0, 1/5)", "equivalent_wavevectors": 2, "frequency_cm-1": 51, "speed_km_per_s": 5.9, "lifetime_ps": 9.1, "percent_of_heat": 2.5}], "heat_capacity_weighted_anharmonic_linewidth_percent_of_frequency": 4.0, "cubic_forces_at_classical_thermal_displacements_percent_of_harmonic": 17, "four_phonon_percent_of_heat_carrying_phonons_scattering": 10, "tunnelling_percent_of_conductivity": 21}, "ground_state": {"method": "r²SCAN+U", "program": "dft", "energy_above_hull_meV_per_atom": 0, "magnetic_order": "antiferromagnetic"}, "notes_on_the_results": {"notes": ["The conductivity would be 10% higher without four-phonon scattering, and unchanged in the relaxation-time approximation.", "Our own correction for the longest sound waves, which phono3py's mesh samples poorly, gives 15% of the conductivity.", "Tunnelling isn't calculated again for the mean values without four-phonon scattering, with one isotope of each element and in grains, but is held at 0.52 W/(m K).", "By the fitted force constants, the lowest optical mode at Γ is 89 cm⁻¹, with 69% of its kinetic energy on Sr, 17% on Mo and 12% on O; and the lowest mode of the waves that double the cell, at q = (1/2, 0, 0), is 62 cm⁻¹, with 62% of its kinetic energy on Sr, 21% on O (11% on O1) and 17% on Mo.", "A separate calculation of its harmonic spectrum, by frozen waves, found no imaginary mode at its own wavevectors."]}, "run_times": {"this_property": ["Drawing of randomly displaced supercells: 3 s on 4 vCPUs (Intel Xeon).", "r²SCAN+U single point, 40 runs (spin-polarised): from 57 s (120 atoms, 6 k-points) to 4.2 min (200 atoms, 2×2×2 k-mesh) on 16 vCPUs (AMD EPYC), summing to 74 min.", "PBEsol+U single point (40 atoms, 16 k-points, spin-polarised): 37 s on 4 vCPUs (AMD EPYC).", "PBEsol+U single point (40 atoms, 80 k-points, spin-polarised): 29 s on 16 vCPUs (AMD EPYC).", "PBEsol+U relaxation (40 atoms, 16 k-points, spin-polarised, 6 steps): 24 s on 16 vCPUs (AMD EPYC).", "PBEsol+U single point with band energies, 2 runs (40 atoms, 80 k-points, spin-polarised): 39 s (bands at 23 k-points) and 74 s (bands at 72 k-points) on 16 vCPUs (AMD EPYC).", "PBEsol+U DFPT permittivity and Born charges with their ground state (40 atoms, 32 k-points, 128-point k-mesh for the field's response in a reduced basis, spin-polarised): 9.8 min on 32 vCPUs (AMD EPYC).", "phono3py and FourPhonon, phonon Boltzmann transport with three-phonon scattering and randomly sampled four-phonon processes, after a fit of force constants to given forces (20 atoms, 405 three-phonon q-points): 6.0 min on 16 vCPUs (AMD EPYC).", "Together these used 27 vCPU-hours."]}}